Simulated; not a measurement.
{"formula": "Ti4MoC5", "space_group": "R-3m", "property": "electric field gradients and quadrupole couplings", "method": {"name": "r²SCAN", "program": "dft", "known_error": "In our tests on 74 crystals, 83 quadrupole couplings of various elements lay typically 10% from the measured ones, and within 25% four times in five, though small ones can be far off."}, "notes": ["The gradients are for atoms at rest. Vzz is the tensor's principal value of largest size. A coupling is the size of eQVzz/h, for the isotope's tabulated quadrupole moment Q (Stone, IAEA, INDC(NDS)-0833, 2021). A site's number counts its element's sites in the structure's order."], "caution": "Some of these results are doubtful; see the notes after them.", "structure": {"cell": {"a": 3.056, "c": 37.658}, "sites": [["Ti", "6c", 0, 0, 0.1997], ["Ti", "6c", 0, 0, 0.4005], ["Mo", "3a", 0, 0, 0], ["C", "3b", 0, 0, 0.5], ["C", "6c", 0, 0, 0.0999], ["C", "6c", 0, 0, 0.2998]], "relaxed_in": "r²SCAN", "starting_structure": "a calculated one, made by putting other elements into a structure from the Materials Project or the Crystallography Open Database and relaxing it with the learned potential PET-OMat"}, "values": {"sites": {"Ti1": {"Vzz_1e21_V_per_m2": -0.08, "asymmetry": 0.0, "Vzz_axis": "along c", "isotope": "49Ti", "quadrupole_coupling_size_MHz": 0.495, "highest_NQR_line_MHz": 0.106}, "Ti2": {"Vzz_1e21_V_per_m2": 0.8, "asymmetry": 0.0, "Vzz_axis": "along c", "isotope": "49Ti", "quadrupole_coupling_size_MHz": 4.79, "highest_NQR_line_MHz": 1.03}, "Mo": {"Vzz_1e21_V_per_m2": -5.16, "asymmetry": 0.0, "isotope": "95Mo", "quadrupole_coupling_size_MHz": 2.74, "highest_NQR_line_MHz": 0.823}, "C1": {"Vzz_1e21_V_per_m2": -0.01}, "C2": {"Vzz_1e21_V_per_m2": 0.0}, "C3": {"Vzz_1e21_V_per_m2": -0.45, "asymmetry": 0.0}}}, "ground_state": {"method": "r²SCAN", "program": "dft", "energy_above_hull_meV_per_atom": 48, "magnetic_order": "none"}, "notes_on_the_results": {"notes": ["At Ti1, a coarser mesh of k-points changes the gradient by 15%.", "At C2, Vzz is under 0.005 in size, and is counted as zero.", "At Mo, C1 and C3, a coarser mesh of k-points may change the gradient by up to a quarter, or by 0.04 × 10²¹ V/m² where it is small.", "At C1 the asymmetry comes out as 0.00. Only Vzz is given as a value, and it shows only that the gradient is near zero, since in a metal so small a one may be mostly the k-mesh's noise."]}, "run_times": {"this_property": ["r²SCAN single point with electric field gradients, 2 runs (10 atoms): 8 s (1,936 k-points) and 13 s (5,292 k-points) on 16 vCPUs (AMD EPYC)."]}}